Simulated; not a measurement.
{"formula": "Ga2Po5", "space_group": "I4/m", "property": "spin–orbit splittings at the band edges", "method": {"name": "r²SCAN with spin–orbit coupling", "program": "dft", "known_error": "In our tests on 11 semiconductors with no atom heavier than tellurium, r²SCAN's split-off energies were typically 5% under the measured ones (in Carrier and Wei, arXiv:cond-mat/0403409), while its gaps are usually too narrow, and its spin splittings have had only one test against measurement (Sakano et al., arXiv:1205.3005)."}, "notes": ["The bands, and so the gap, were made self-consistent with spin–orbit coupling, with no atom moved.", "The crystal has an inversion, which with time reversal keeps every level twofold, so no band's spins are split.", "Coordinates of k are in the reciprocal axes of the conventional cell.", "The remaining notes are on the crystal's structure and ground state.", "Nearly all the compounds of Po from which the hull is built are copies of like elements' compounds, so a missing competing phase is likelier than usual.", "The ground state's two gaps alone don't show whether spin–orbit coupling has inverted the bands.", "Without spin–orbit coupling, the gap in r²SCAN+rVV10 of a compound of Pb, Bi or Po can be far wider than the real one, as it is in PbTe and Bi₂Te₃.", "With spin–orbit coupling a gap in r²SCAN+rVV10 is usually too narrow, unless the bands are inverted, so it needn't be nearer the real one than the gap without."], "caution": "Some of these results are doubtful; see the notes after them.", "structure": {"cell": {"a": 8.229, "c": 7.032}, "sites": [["Ga", "4d", 0, 0.5, 0.25], ["Po", "2a", 0, 0, 0], ["Po", "8h", 0.1958, 0.3343, 0]], "relaxed_in": "r²SCAN+rVV10", "starting_structure": "a guess, made by putting other elements into another crystal's structure, with its cell estimated from like compounds, by learned potentials and a fit to DFT's volumes"}, "values": {"r²SCAN_gap_without_the_coupling_eV": 0.79, "r²SCAN_gap_with_the_coupling_eV": 0.38, "valence_top_at": "near k = (0.36, 0.22, 0.09)", "conduction_bottom_at": "near k = (0.5, 0.5, 0.22)", "valence_spin_splitting_meV": 0, "valence_spin_splitting_coefficient_α_eV_Å": 0, "conduction_spin_splitting_meV": 0, "conduction_spin_splitting_coefficient_α_eV_Å": 0}, "ground_state": {"method": "r²SCAN+rVV10", "program": "dft", "energy_above_hull_meV_per_atom": 0, "magnetic_order": "none"}, "notes_on_the_results": {"notes": ["In so narrow a gap the coupling may have inverted the bands, which this calculation doesn't check.", "Without the coupling, neither edge is a threefold level that lies clear of the other bands, so no split-off energy is given."]}, "run_times": {"this_property": ["r²SCAN single point, 2 runs (7 atoms): 6 s (45 k-points) and 28 s (192 k-points) on 4 vCPUs (Intel Xeon).", "r²SCAN single point with band energies, 3 runs (7 atoms, 96 k-points): from 23 s (bands at 15 k-points) to 39 s (bands at 90 k-points) on 4 vCPUs (Intel Xeon), summing to 87 s.", "r²SCAN+SOC single point with band energies (7 atoms, 4×4×4 k-mesh, with a search for the band edges over many further k-points): 2.4 min on 16 vCPUs (AMD EPYC).", "Together these used 46 vCPU-minutes."]}}